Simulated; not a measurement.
{"conductor": "CoSi2 (fluorite)", "grain_boundary": "asymmetric 61.9° boundary (1 -5 5)/(-7 -1 1) (Σ17)", "guest": "C", "series": ["One C atom in each repeat of the asymmetric 61.9° boundary (1 -5 5)/(-7 -1 1) (Σ17) of CoSi2 (fluorite)"], "method_of_the_energies": "Plane-wave PAW DFT in our DFT code, at 0 K, without vibrations or spin–orbit coupling. The periodic cell has 236 atoms, and two boundaries about 15 Å apart, which an inversion makes alike. r²SCAN relaxed its atoms (to 0.015 eV/Å, on a coarser mesh, and without the program's test for saddles) and its third vector. The energies are single points on a mesh of 20 k-points in the whole zone, in a single layer along the normal, with a Gaussian smearing of 0.15 eV extrapolated to none, and with the search for lower electronic states on. Those in PBEsol and RPBE are on r²SCAN's structures, scaled evenly to each method's own bulk volume. The plane waves fade out smoothly around 540 eV in r²SCAN, 510 eV in PBEsol and 510 eV in RPBE. The segregation energy is the cost of moving the guest to the boundary from the perfect crystal, so a negative one favours the boundary. In the perfect crystal the guest is taken as an added atom, and has the lowest of 8 forms that r²SCAN relaxed, in holes that a learned potential proposed, or from starts based on forms that our separate searches had found in other cells. That cell is fixed, and has 144 sites and 80 k-points. Any of the host's formula units that are gained or lost count at the bulk's energy. The clean boundary has the same cutoffs and k-points.", "method_of_the_resistance": "Landauer transmission at zero bias between two semi-infinite perfect crystals, from plane-wave PAW DFT in our DFT code, in r²SCAN, PBEsol and LAK (the meta-GGA of Lebeda, Aschebrock and Kümmel), all on one structure. The junction's potential comes from a slab of 358 atoms, with about 15 Å or more of each crystal, k-points that span 38 Å or more, a Gaussian smearing of 0.1 eV and no search for lower electronic states. Each crystal's potential comes from a bulk run of its own. The plane waves fade out smoothly around 540 eV in r²SCAN, 510 eV in PBEsol and 570 eV in LAK. The conductance per area, G, is averaged over the electrons' energies at 300 K, with the atoms at rest, and is summed over 58 inequivalent k-points in r²SCAN, on a fixed mesh of 14×8. With G₁ and G₂ the perfect crystals' ballistic conductances, the specific resistance is 1/G − (1/G₁ + 1/G₂)/2, a formula that takes the arriving electrons' directions to be randomised. 1 fΩ m² is 10⁻¹⁵ Ω m². The junction is one boundary of the periodic cell, cut midway to the next on each side, and not relaxed again. The program's second, refined self-consistent run was left out.", "structure_found_by": "The clean boundary is the lowest that r²SCAN relaxed after a search on learned potentials. The learned potential PET-MAD relaxed one C atom in each of 222 of the boundary's holes, which gave 107 unlike sites that lie within 4 Å of its plane and beside a disturbed atom. This series takes that potential's three lowest, and others spread evenly over its ranks. This one was number 14 from the lowest, and r²SCAN relaxed it, with no annealing. The guests repeat with the cell.", "tests": "For three lone O and C atoms at such boundaries in Ru and Cu, finer meshes at the boundary changed the segregation energy by at most 0.025 eV (2.5%). A finer sum over k-points, with 15 Å of each crystal in place of 11, changed the added resistance by at most 3% of itself. Thicker grains weren't tested with a guest. Without one, grains about 1.7 times as thick changed the resistance by 7% in MoSi2, by 4% in Cu and by under 2% in seven other conductors. On 15 ordered grain boundaries in 11 conductors, 25 Å of each crystal in the slab changed the resistance by at most 0.5%. As a second code, SIESTA with TBtrans repeated 21 of our smaller general boundaries and faults in PBEsol, on the same structures and by the same formula. Of those, 9 had guests, and all were drawn at random. Our DFT code's whole resistance differed from SIESTA's by a median 0.9%, and by at most 19%.", "lab_check": "We found no usable measurement of what a known amount of an impurity adds to a boundary's resistance. On elemental metals' clean boundaries this method missed its lab check, as in earlier studies, since real polycrystals resisted up to several times as much. These energies haven't been compared with measurements.", "geometry": {"chosen": "At random, from the boundaries with unlike planes on the two sides that fit a small periodic cell, are turned by over 15° and lie over 10° from a symmetric one, leaving out those near Σ3 to Σ11. It stands for a general boundary, but isn't a draw from a real film's.", "lower grain": {"plane": "(1 -5 5)", "along_x": "[0 -1 -1]"}, "upper grain": {"plane": "(-7 -1 1)", "along_x": "[0 -1 -1]"}, "disorientation_deg": 61.9, "that_smallest_equivalent_rotation's_axis_from_the_boundary's_normal_deg": 37, "sigma": 17, "largest_strain_of_either_grain_in_the_plane_percent": 0.0, "r²SCAN_lattice_constants_A": [5.316, 5.316, 5.316]}, "doubts": ["Some of these results are doubtful; see the notes after them."], "guests_per_nm2": 0.99, "segregation_energy_eV": {"r²SCAN": 0.0, "PBEsol": 0.12, "RPBE": -0.07}, "resistance": {"r²SCAN": {"specific_resistance_fOhm_m2": 2.76, "conductance_per_fOhm_m2": 0.2491, "perfect_crystal's_ballistic_conductance_per_fOhm_m2": {"lower grain": 0.8, "upper grain": 0.792}, "percent_of_channels_reflected": {"lower grain": 68.9, "upper grain": 68.5}, "percent_that_must_reflect_for_want_of_a_channel_at_the_same_wavevector_of_this_cell": {"lower grain": 6.0, "upper grain": 5.0}, "change_in_the_resistance_on_every_other_k_point_percent": 0.8}, "PBEsol": {"specific_resistance_fOhm_m2": 2.64, "conductance_per_fOhm_m2": 0.2575, "perfect_crystal's_ballistic_conductance_per_fOhm_m2": {"lower grain": 0.806, "upper grain": 0.801}, "percent_of_channels_reflected": {"lower grain": 68.1, "upper grain": 67.8}, "percent_that_must_reflect_for_want_of_a_channel_at_the_same_wavevector_of_this_cell": {"lower grain": 6.0, "upper grain": 5.0}, "change_in_the_resistance_on_every_other_k_point_percent": 0.7}, "LAK": {"specific_resistance_fOhm_m2": 2.89, "conductance_per_fOhm_m2": 0.2409, "perfect_crystal's_ballistic_conductance_per_fOhm_m2": {"lower grain": 0.796, "upper grain": 0.784}, "percent_of_channels_reflected": {"lower grain": 69.7, "upper grain": 69.3}, "percent_that_must_reflect_for_want_of_a_channel_at_the_same_wavevector_of_this_cell": {"lower grain": 6.0, "upper grain": 5.0}, "change_in_the_resistance_on_every_other_k_point_percent": 0.5}}, "its_range_across_methods_as_percent_of_their_mean": 8.9, "resistivity_that_one_such_boundary_across_a_line_every_10_nm_would_add_uOhm_cm": {"r²SCAN": 27.6, "PBEsol": 26.4, "LAK": 28.9}, "the_clean_boundary": {"r²SCAN_energy_J_m2": 1.13, "specific_resistance_fOhm_m2": {"r²SCAN": 2.97, "PBEsol": 2.86, "LAK": 3.09}}, "added_resistance": {"fOhm_m2": {"r²SCAN": -0.21, "PBEsol": -0.22, "LAK": -0.2}, "as_percent_of_the_clean": {"r²SCAN": -7.0, "PBEsol": -7.7, "LAK": -6.6}, "agreement": "Every method has the resistance fall.", "fOhm_m2_on_every_other_k_point": {"r²SCAN": -0.24, "PBEsol": -0.26, "LAK": -0.23}}, "the_boundary": {"about": "In r²SCAN, against the perfect crystal with as many atoms. An atom is disturbed if its dozen or so nearest neighbours lie, as a root mean square, over 0.23 Å from their places on either side, where one of the wrong element counts as missing. Those counts, the distances and the holes are of the host's atoms alone. A guest's neighbours reach to 1.25 times its shortest bond to another element, allowing for the atoms' sizes.", "guests": [{"height_over_the_boundary's_plane_A": 0.1, "neighbours_A": [["Si", 1.86], ["Co", 1.9], ["Si", 1.95], ["Co", 2.16], ["Si", 2.23], ["Co", 2.29]], "Voronoi_volume_A3": 10.1}], "the_guest_in_the_bulk": {"sort": "an added atom, 0.3 Å from a site of Co, which leaves 1 Co over 1 Å from any site", "neighbours_A": [["Si", 2.09], ["Si", 2.11], ["Si", 2.11], ["Si", 2.11], ["Si", 2.24], ["Si", 2.59], ["Si", 2.59]], "Voronoi_volume_A3": 10.4}, "farthest_that_a_host_atom_moved_A": 0.99, "with_the_guests": {"repeat's_area_A2": 100.9, "excess_volume_A3_per_A2": 0.21, "disturbed_atoms_per_nm2": 60.5, "thickness_of_their_layer_A": 8.8, "change_in_pairs_within_2.48_A_per_nm2": {"Si–Si": 6.9, "Si–Co": -18.8, "Co–Co": 0.0}, "shortest_distances_A": {"Si–Si": {"here": 2.29, "in_the_bulk": 2.66}, "Si–Co": {"here": 2.16, "in_the_bulk": 2.3}, "Co–Co": {"here": 2.53, "in_the_bulk": 3.76}}, "roomiest_hole's_distance_to_its_atoms_A": {"here": 2.3, "in_the_bulk": 2.3}}, "clean": {"repeat's_area_A2": 100.9, "excess_volume_A3_per_A2": 0.18, "disturbed_atoms_per_nm2": 66.4, "thickness_of_their_layer_A": 9.1, "change_in_pairs_within_2.48_A_per_nm2": {"Si–Si": 5.9, "Si–Co": -12.9, "Co–Co": 0.0}, "shortest_distances_A": {"Si–Si": {"here": 2.29, "in_the_bulk": 2.66}, "Si–Co": {"here": 2.17, "in_the_bulk": 2.3}, "Co–Co": {"here": 2.54, "in_the_bulk": 3.76}}, "roomiest_hole's_distance_to_its_atoms_A": {"here": 2.3, "in_the_bulk": 2.3}}}, "structure": {"repeat_in_the_plane_A": [[7.5173, 0.0, 0.0], [1.8793, 13.4211, 0.0]], "lower_crystal": {"fills_the_heights_below_A": 0.0, "vectors_A": [[-3.7586, 0.0, 0.0], [-1.8793, -13.4211, 0.0], [0.0, 5.2632, 0.7443]], "atoms_A": [["Co", 7.517, 10.79, -0.372], ["Si", 5.638, 12.105, -0.186], ["Si", 1.879, 14.737, 0.186]]}, "atoms_between_A": [["Si", 3.766, 1.34, 0.22], ["Si", 7.514, 1.332, 0.22], ["Co", 5.641, 2.694, 0.409], ["Co", 1.875, 2.678, 0.446], ["Si", 7.517, 4.005, 0.678], ["Si", 3.753, 3.996, 0.693], ["Si", 7.52, 6.567, 0.957], ["Si", 3.763, 6.576, 0.986], ["Co", 5.658, 7.897, 1.024], ["Co", 1.874, 7.898, 1.076], ["Si", 7.533, 9.239, 1.258], ["Si", 3.756, 9.197, 1.284], ["Si", 7.519, 11.846, 1.556], ["Si", 3.766, 11.753, 1.655], ["Co", 5.617, 13.109, 1.84], ["Co", 1.909, 13.093, 1.859], ["Si", 5.644, 1.008, 1.988], ["Si", 1.883, 1.016, 2.018], ["Si", 5.645, 3.71, 2.457], ["Si", 1.879, 3.701, 2.471], ["Si", 5.609, 6.452, 2.811], ["Si", 1.861, 6.462, 2.839], ["Co", 3.738, 5.089, 2.845], ["Co", 7.524, 5.112, 2.845], ["Si", 5.691, 9.06, 2.95], ["Si", 1.847, 9.032, 3.046], ["Co", 7.539, 10.392, 3.306], ["Co", 3.786, 10.16, 3.46], ["Si", 5.6, 11.609, 3.531], ["Si", 1.954, 11.573, 3.55], ["Si", 3.775, 0.681, 3.903], ["Si", 7.552, 0.654, 3.918], ["Co", 5.674, 1.951, 4.05], ["Co", 1.89, 1.961, 4.088], ["Si", 7.538, 3.235, 4.161], ["Si", 3.788, 3.22, 4.167], ["Si", 7.473, 6.585, 4.571], ["Si", 3.645, 6.566, 4.584], ["Co", 5.47, 7.792, 4.761], ["Co", 1.79, 7.888, 5.027], ["Si", 7.252, 9.011, 5.107], ["Si", 7.494, 11.471, 5.242], ["Si", 3.781, 11.284, 5.409], ["Co", 7.587, 4.764, 5.783], ["Si", 5.694, 0.532, 5.789], ["Co", 3.829, 4.728, 5.792], ["Si", 5.706, 3.457, 5.803], ["Si", 1.895, 0.533, 5.827], ["Co", 5.64, 12.618, 5.827], ["Si", 1.935, 3.446, 5.832], ["Co", 1.91, 12.47, 5.848], ["Si", 3.928, 8.837, 6.129], ["Si", 5.679, 6.006, 6.199], ["Si", 1.955, 5.959, 6.302], ["C", 8.11, 8.803, 6.747], ["Si", 5.649, 10.568, 6.863], ["Si", 1.721, 10.379, 6.934], ["Co", 6.034, 8.414, 7.222], ["Co", 2.218, 8.176, 7.508], ["Si", 0.093, 0.545, 7.618], ["Si", 3.885, 0.597, 7.621], ["Si", 5.783, 2.315, 7.787], ["Si", 2.016, 2.361, 7.882], ["Si", 7.701, 4.4, 8.006], ["Si", 3.906, 4.42, 8.023], ["Co", 2.009, 11.931, 8.462], ["Co", 5.783, 11.995, 8.482], ["Si", 5.852, 6.346, 8.536], ["Si", 2.112, 6.186, 8.677], ["Si", 7.763, 8.051, 8.814], ["Si", 4.055, 8.048, 8.839], ["Co", 7.638, 2.295, 9.074], ["Co", 3.931, 2.326, 9.076], ["Si", 5.879, 9.837, 9.264], ["Si", 2.142, 9.809, 9.342], ["Co", 5.821, 4.083, 9.488], ["Si", 3.919, 11.707, 9.706], ["Si", 7.676, 11.702, 9.711], ["Co", 7.673, 5.894, 9.787], ["Co", 4.028, 5.895, 9.829], ["Si", 0.167, 0.114, 10.119], ["Si", 3.933, 0.15, 10.131], ["Si", 2.037, 1.973, 10.461], ["Si", 5.802, 1.888, 10.485], ["Co", 7.741, 9.529, 10.546], ["Co", 4.012, 9.549, 10.572], ["Si", 7.775, 3.811, 10.841], ["Si", 3.874, 3.816, 10.852], ["Si", 2.082, 5.666, 11.18], ["Si", 5.853, 5.729, 11.251], ["Co", 3.93, 13.306, 11.379], ["Co", 7.689, 13.264, 11.407], ["Si", 7.719, 7.473, 11.55], ["Si", 3.973, 7.48, 11.552], ["Si", 2.104, 9.324, 11.901], ["Si", 5.868, 9.33, 11.913], ["Co", 5.829, 3.564, 12.042], ["Co", 2.064, 3.553, 12.123], ["Si", 3.967, 11.162, 12.259], ["Si", 7.721, 11.127, 12.259], ["Si", 2.063, 13.009, 12.691], ["Si", 5.806, 13.016, 12.691], ["Co", 2.087, 7.224, 12.839], ["Co", 5.847, 7.253, 12.891], ["Si", 5.827, 1.452, 13.052], ["Si", 2.07, 1.447, 13.066], ["Si", 3.963, 3.28, 13.41], ["Si", 7.691, 3.275, 13.412], ["Co", 2.087, 10.895, 13.572], ["Co", 5.838, 10.906, 13.583], ["Si", 5.843, 5.123, 13.78], ["Si", 2.088, 5.125, 13.796], ["Si", 7.734, 6.969, 14.172], ["Si", 3.956, 6.975, 14.174], ["Co", 0.18, 1.182, 14.356], ["Co", 3.96, 1.187, 14.361], ["Si", 2.084, 8.799, 14.536], ["Si", 5.833, 8.821, 14.559]], "upper_crystal": {"fills_the_heights_above_A": 14.721, "vectors_A": [[-3.7586, 0.0, 0.0], [1.8794, -13.4211, 0.0], [0.0, 3.6842, 0.7443]], "atoms_A": [["Co", 5.838, 9.856, 18.815], ["Si", 3.958, 10.12, 17.512], ["Si", 0.2, 10.646, 14.907]]}}, "notes_on_the_results": {"doubts": ["In r²SCAN, PBEsol and LAK: a crystal's potential in the slab strays from its bulk's by over 0.15 eV somewhere, so the slab may be too short."]}, "run_times": ["relaxations of the guest in the boundary's holes, on the learned potential PET-MAD (236 atoms): 1,039 s on 32 vCPUs (AMD EPYC).", "r²SCAN relaxation of the boundary with its guest, in our DFT code (236 atoms): 503 s on 16 vCPUs (Intel Xeon).", "r²SCAN single points of the grains' perfect crystals, in our DFT code (3 atoms): 8 s on one H200.", "r²SCAN relaxation of the clean boundary, in our DFT code (234 atoms): 9 s on one H200.", "relaxations of the guest in the perfect crystal's holes, on the learned potential PET-MAD (145 atoms): 310 s on 32 vCPUs (AMD EPYC).", "r²SCAN relaxation of the guest in the perfect crystal, in our DFT code, 8 runs (145 atoms): 11 to 16 s each on one H100.", "r²SCAN single point of the perfect supercell, in our DFT code, 2 runs (144 atoms): 8 to 59 s each on one H200.", "r²SCAN single point of the guest in the perfect crystal, in our DFT code, 4 runs (145 atoms): 69 to 75 s each on one H100.", "PBEsol relaxation of the bulk, in our DFT code (3 atoms): 7 s on 16 vCPUs (AMD EPYC).", "PBEsol single point of the guest in the perfect crystal, in our DFT code (145 atoms): 41 s on one H100.", "PBEsol single point of the perfect supercell, in our DFT code (144 atoms): 26 s on one H200.", "RPBE relaxation of the bulk, in our DFT code (3 atoms): 10 s on 16 vCPUs (AMD EPYC).", "RPBE single point of the guest in the perfect crystal, in our DFT code (145 atoms): 44 s on one H100.", "RPBE single point of the perfect supercell, in our DFT code (144 atoms): 36 s on one H200.", "r²SCAN single point of the bicrystal with its guests, in our DFT code (236 atoms): 945 s on 32 vCPUs (Intel Xeon).", "r²SCAN single points of the grains' perfect crystals, in our DFT code (3 atoms): 17 s on one H100.", "PBEsol single point of the bicrystal with its guests, in our DFT code (236 atoms): 283 s on 32 vCPUs (AMD EPYC).", "PBEsol single points of the grains' perfect crystals, in our DFT code (3 atoms): 12 s on one H100.", "RPBE single point of the bicrystal with its guests, in our DFT code (236 atoms): 535 s on 32 vCPUs (Intel Xeon).", "RPBE single points of the grains' perfect crystals, in our DFT code (3 atoms): 12 s on one H100.", "r²SCAN single point of the bicrystal, in our DFT code (234 atoms): 55 s on one H100.", "PBEsol single point of the bicrystal, in our DFT code (234 atoms): 28 s on one H100.", "RPBE single point of the bicrystal, in our DFT code (234 atoms): 45 s on one H100.", "r²SCAN transmission in our DFT code, 2 runs (357 to 358 atoms): 184 to 189 s each on one H100.", "PBEsol transmission in our DFT code, 2 runs (357 to 358 atoms): 172 to 174 s each on one H100.", "LAK transmission in our DFT code, 2 runs (357 to 358 atoms): 192 to 200 s each on one H100.", "r²SCAN relaxation of the boundary with its guests taken out again, in our DFT code (234 atoms): 339 s on 16 vCPUs (Intel Xeon)."]}